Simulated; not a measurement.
{"formula": "K2UTaO6", "space_group": "Fm-3m", "property": "refractive index and optical absorption", "method": {"name": "r²SCAN+U by independent particles, moved to HSE06's gap, without excitons, local fields, phonons or spin–orbit coupling", "program": "dft", "known_error": "We have no test on magnets, and in our tests on 54 other crystals with direct gaps over 1.2 eV, it missed the refractive index measured below the gap by 3% on average."}, "notes": ["In a magnet one shift for all transitions is crude, and those within an ion's own shell, which colour many such crystals, are missing. With uranium, spin–orbit coupling could lower the edge by anything from almost nothing to about 1.2 eV, and no value from this spectrum is corrected for that. If p, d or f levels of uranium form a band edge, spin–orbit coupling mixes them, which can brighten a weak or forbidden transition, though not one that parity forbids. r²SCAN+U misplaces the f levels of uranium, so the transitions from or to them are unreliable.", "Spin–orbit coupling, which is left out, splits a partly filled f shell, and may change the gap and this spectrum markedly.", "The onsets share the error of HSE06's gap. We have no test on such magnets, and in our tests on four magnetic dioxides of actinides HSE06 missed the measured gap by 0.3 eV on average.", "The remaining notes are on the crystal's structure and ground state.", "The ground state's moments on uranium are the spins alone, without the orbital moments that spin–orbit coupling brings. The real moments on uranium, and their order, may be quite different, or they may vanish.", "In our tests on UO₂, CeO₂ and CeF₃, the gap in r²SCAN+U was about 1 to 3 eV too narrow (against the measured gaps in Chen and Kaltsoyannis, J. Phys. Chem. C 126, 11426, 2022; Lukens et al., Chemical Science, 2023; and Itoh et al., Journal of Luminescence, 2009).", "With spin–orbit coupling a gap in r²SCAN+U is usually too narrow, so it needn't be nearer the real one than the gap without.", "r²SCAN+U can choose the wrong magnetic order, or give one to a crystal that really has none."], "structure": {"cell": {"a": 8.303}, "sites": [["K", "8c", 0.25, 0.25, 0.25], ["U", "4a", 0, 0, 0], ["Ta", "4b", 0.5, 0.5, 0.5], ["O", "24e", 0.2599, 0, 0]], "relaxed_in": "r²SCAN+U (U = 1 eV on uranium)", "starting_structure": "a calculated one from the Alexandria database"}, "values": {"refractive_index_at_long_wavelengths": 2.03, "electronic_permittivity": 4.14, "refractive_index_at_589_nm": 2.09, "abbe_number": 27, "onset_of_direct_absorption_at_1_per_μm_eV": 4.88, "onset_above_band_gap_eV": 1.09, "onset_of_direct_absorption_at_10_per_μm_eV": 4.94, "direct_absorption_at_589_nm_per_μm": 0, "efficiency_of_an_ideal_solar_cell_0.5_μm_thick_by_direct_absorption_percent": 0.0}, "ground_state": {"method": "r²SCAN+U", "program": "dft", "energy_above_hull_meV_per_atom": 10, "magnetic_order": "antiferromagnetic"}, "notes_on_the_results": {"notes": ["Every transition is moved up by 1.24 eV, which makes the least direct gap 3.79 eV, as in HSE06. That is also its band gap.", "The transition across r²SCAN+U's least direct gap is forbidden or nearly so: its Kane energy 2|p|²/m is under 0.01 eV. The first transition at that point whose mean Kane energy is 1 eV or more lies 1.49 eV higher.", "Direct absorption that is under 1 per μm, but can still matter in a thick piece, begins at the least direct gap of 3.79 eV.", "The polarisations' onsets lie close together: their spread, from where one reaches 1 per μm to where all do, is 0.01 eV.", "Up to 11 eV, the mean ε₂, smoothed by 0.1 eV, has peaks of 6.7 at 6.8 eV, 6.1 at 7.8 eV and 3.5 at 9.7 eV."]}, "run_times": {"this_property": ["HSE06 single point with band energies, 2 runs (20 atoms, 36 k-points, bands at 3 k-points, spin-polarised): 89 s to 2.2 min each on 16 vCPUs.", "PBEsol+U single point, 2 runs (20 atoms, 16 k-points, spin-polarised): 10 to 12 s each on 4 vCPUs (Intel Xeon).", "PBEsol+U search for the lowest filling of the orbitals (20 atoms, 16 k-points, spin-polarised, light settings): 14 s on 4 vCPUs (Intel Xeon).", "r²SCAN+U single point with independent-particle optics, 2 runs (20 atoms, 256 k-points, spin-polarised): 46 s (1 k-point for the optics, 66 empty bands) and 14 min (95 empty bands, k·p interpolation between the k-points) on 16 vCPUs (Intel Xeon).", "Together these used 5.0 vCPU-hours."]}}